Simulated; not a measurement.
{"formula": "MgGa2Se4", "space_group": "I-4", "property": "dielectric response", "method": {"name": "r²SCAN perturbation theory for the field, and r²SCAN+rVV10 finite displacements for the vibrations, at 0 K", "program": "dft", "known_error": "In our tests against measurements, in r²SCAN, electronic permittivities of main-group and closed-shell compounds were typically 4% too high (65 crystals), and static ones under 20 were 4% off (85, mostly measured at room temperature)."}, "notes": ["The indices and the reflectance, at normal incidence, hold well below the gap and above the vibrations, and the polarisability is by Clausius and Mossotti's relation. A single permittivity is a mean over directions, and the single index and the reflectance follow from the mean electronic permittivity. The principal indices are listed lowest first, and the birefringence is their spread.", "Tensors have x along a and y in the plane of a and b, and a Born tensor is that of the atom at its site's listed position, with a row for each direction of the field. An element's sites are numbered in the structure's order.", "The listed frequencies are harmonic, at Γ and transverse, with each degenerate set given once. Stability away from Γ wasn't calculated.", "The static permittivity is for a cell that keeps its shape, so it leaves out any part from a piezoelectric strain.", "The remaining notes are on the crystal's structure and ground state.", "The gap in r²SCAN+rVV10 is typically 20 to 30% too narrow, by our tests."], "caution": "The crystal's structure or ground state is in some doubt; see the notes after the results.", "structure": {"cell": {"a": 5.719, "c": 10.741}, "sites": [["Mg", "2a", 0, 0, 0], ["Ga", "2b", 0, 0, 0.5], ["Ga", "2c", 0, 0.5, 0.25], ["Se", "8g", 0.2308, 0.2445, 0.6357]], "relaxed_in": "r²SCAN+rVV10", "starting_structure": "a calculated one, made by putting other elements into a structure from the Materials Project or the Crystallography Open Database and relaxing it with the learned potential PET-OMat"}, "values": {"static_permittivity": 8.71, "electronic_permittivity": 5.91, "ionic_permittivity": 2.8, "refractive_index": 2.43, "principal_refractive_indices": [2.409, 2.409, 2.473], "birefringence": 0.064, "reflectance_below_the_gap": 0.174, "electronic_polarisability_Å3_per_formula_unit": 26.0, "static_permittivity_tensor": [[8.45, 0, 0], [0, 8.45, 0], [0, 0, 9.24]], "electronic_permittivity_tensor": [[5.8, 0, 0], [0, 5.8, 0], [0, 0, 6.12]], "born_charges_e": [{"site": "Mg", "mean": 2.02, "tensor": [[2.14, -0.35, 0], [0.35, 2.14, 0], [0, 0, 1.78]]}, {"site": "Ga1", "mean": 2.6, "tensor": [[2.49, 0.63, 0], [-0.63, 2.49, 0], [0, 0, 2.82]]}, {"site": "Ga2", "mean": 2.56, "tensor": [[2.46, -0.47, 0], [0.47, 2.46, 0], [0, 0, 2.77]]}, {"site": "Se", "mean": -1.79, "tensor": [[-1.96, -0.23, -0.51], [-0.32, -1.58, 0.33], [-0.51, 0.3, -1.84]]}], "infrared_active_frequencies_cm-1": [81, 104, 108, 122, 222, 238, 251, 255, 278, 291], "permittivity_that_each_adds": [0.18, 0.08, 0.06, 0.2, 0.41, 0.58, 0.31, 0.15, 0.63, 0.2], "other_optical_frequencies_cm-1": [134, 181, 205], "highest_polar_longitudinal_frequency_cm-1": 313}, "measured": ["Measured: size of the birefringence 0.048 (at 546 nm, polarizing microscope with Berek compensator)."], "ground_state": {"method": "r²SCAN+rVV10", "program": "dft", "energy_above_hull_meV_per_atom": 0, "magnetic_order": "none"}, "notes_on_the_results": {"notes": ["Of the 2.80 that the ions add to the mean permittivity, 0.63 comes from the vibration at 278 cm⁻¹ (kinetic energy 82% Mg and 18% Se), 0.58 from that at 238 cm⁻¹ (51% Ga and 48% Se) and 0.41 from that at 222 cm⁻¹ (54% Se and 46% Ga). The lowest vibration that adds 0.1 or more is at 81 cm⁻¹ (76% Se and 16% Ga), and adds 0.18. The polar vibrations' mean frequency, weighted by what each adds and taken over inverse squares, is 177 cm⁻¹.", "The lowest optical vibration's kinetic energy is 76% Se and 16% Ga, and the highest one's 76% Mg and 19% Se.", "The remaining notes are on the crystal's structure and ground state.", "Learned potentials relaxed some other structures of this formula and put them higher, and DFT didn't calculate them, so one may still be lower."]}, "run_times": {"this_property": ["r²SCAN+rVV10 finite-difference Γ-point phonons with their ground state (7 atoms, 5×5×5 k-mesh): 43 s on 16 vCPUs (AMD EPYC).", "r²SCAN DFPT permittivity and Born charges with their ground state (7 atoms, 5×5×5 k-mesh, further k-points of its own for the field's response): 78 s on 4 vCPUs (Intel Xeon Platinum 8488C).", "Together these used 17 vCPU-minutes."]}}